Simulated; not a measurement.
{"formula": "MnPuF6", "space_group": "Fm-3m", "property": "orbital make-up of the electronic states", "method": {"name": "r²SCAN+U (U = 1.7 eV on Mn and 1 eV on Pu), with Löwdin's projections of the states", "program": "dft", "known_error": "We haven't tested it with a U on an f shell, and without a U another choice of orbitals often changes a share by 10 to 60% of itself, and typically moves a centre by 0.1 eV, or by 0.3 for an early metal's d and 0.7 for a metal's p."}, "notes": ["The DFT code projects the states on free atoms' orbitals, made orthogonal by Löwdin's method, and our own script averages over energy, so counts and shares are approximate.", "A shell's centre is the mean energy of the middle 80% of its filled states, over all its element's atoms, and its marks are the means around their 10% and 90% points. Its count includes its share of the bonds, so a formally empty shell has one too.", "What a shell has below the lowest energy that is counted, as in the 2s bands of N, O and F, is left out, so its count can be short.", "Energies are from the valence-band top, and states are counted down to −12 eV. A shell may have gaps between its marks, so its centre is a mean and needn't be a level. Weight in a distant band can pull a mark far out, and the centre too.", "The U lowers the filled states of the shell that it acts on and raises the empty ones, so these figures depend on its size.", "In reality the 5f states of Pu are much changed by spin–orbit coupling and by correlation, which are left out, so their figures are only a rough guide.", "The shares of the highest filled and the lowest empty state are means over any states that are degenerate with them. Those within 0.3 eV can differ, since a flatter band nearby can outweigh that state.", "The rest of the states lies in shells that aren't named, such as most elements' outer s, or in no orbital, as between the atoms. Most metals' empty p shells aren't projected on, so their neighbours' counts and shares take in part of that weight.", "The d shell of Pu is wide enough to take in part of the neighbours' states, so its weight in the filled states can be too high.", "The remaining notes are on the crystal's structure and ground state.", "In our tests on five chlorides and bromides, the gap in r²SCAN with a U was up to 1.5 eV too narrow. We have tested no fluoride, whose gap may be several eV too narrow.", "r²SCAN+U can choose the wrong magnetic order, or give one to a crystal that really has none."], "caution": "The crystal's structure or ground state is in some doubt; see the notes after the results.", "structure": {"cell": {"a": 8.512}, "sites": [["Mn", "4a", 0, 0, 0], ["Pu", "4b", 0.5, 0.5, 0.5], ["F", "24e", 0.2449, 0, 0]], "relaxed_in": "r²SCAN+U (U = 1.7 eV on Mn and 1 eV on Pu)", "starting_structure": "a calculated one from the Alexandria database"}, "values": {"filled_shells": {"Mn 3d": {"electrons_per_atom": 5.1, "centre_eV": -1.89, "lower_mark_eV": -5.2, "upper_mark_eV": -0.3}, "Pu 6d": {"electrons_per_atom": 1.1, "centre_eV": -4.85, "lower_mark_eV": -6.0, "upper_mark_eV": -3.9}, "Pu 5f": {"electrons_per_atom": 4.7, "centre_eV": -2.05, "lower_mark_eV": -4.6, "upper_mark_eV": -1.0}, "F 2p": {"electrons_per_atom": 5.5, "centre_eV": -4.33, "lower_mark_eV": -5.8, "upper_mark_eV": -3.2}}, "shares_within_0.3_eV_of_the_valence_band_top_percent": {"Mn 3d": 58, "F 2p": 20, "Pu 5f": 19, "the rest": 3}, "shares_within_0.3_eV_of_the_conduction_band_bottom_percent": {"Pu 5f": 89, "F 2p": 7, "Mn 3d": 2, "the rest": 2}, "shares_of_the_highest_filled_state_percent": {"Mn 3d": 47, "Pu 5f": 30, "F 2p": 20, "the rest": 2}, "shares_of_the_lowest_empty_state_percent": {"Pu 5f": 94, "F 2p": 3, "the rest": 3}, "other_spins_edge_below_the_valence_band_top_eV": 3.26, "other_spins_edge_above_the_conduction_band_bottom_eV": 1.31, "top_and_bottom_have_opposite_spins": false}, "ground_state": {"method": "r²SCAN+U", "program": "dft", "energy_above_hull_meV_per_atom": 47, "magnetic_order": "ferromagnetic"}, "notes_on_the_results": {"notes": ["The remaining notes are on the crystal's structure and ground state.", "The ground state's moments on plutonium are the spins alone, without the orbital moments that spin–orbit coupling brings. The real moments on plutonium, and their order, may be quite different, or they may vanish.", "An order of the f orbitals strains the crystal by up to 2.6% and shifts atoms by up to 0.03 Å, which is averaged out in the structure that is given.", "The electrons with a U may settle in several states, and this is the lowest that a search found in this cell. An order of f orbitals can distort a crystal far more here than it really does."]}, "run_times": {"this_property": ["r²SCAN+U single point with density of states (8 atoms, 5×5×5 k-mesh, 12×12×12 k-mesh for the density of states, spin-polarised): 14 s on 16 vCPUs (AMD EPYC)."]}}